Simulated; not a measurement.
{"formula": "GaCr2V2Se8", "space_group": "Imm2", "property": "band gap", "method": {"name": "HSE06, without phonons or spin–orbit coupling", "program": "dft", "known_error": "In our tests on 44 magnetic insulators of 3d metals, HSE06 missed the measured gap, mostly an edge of absorption, by 0.7 eV on average, and was usually too wide."}, "notes": ["The least direct gap is taken within one spin.", "HSE06's band edges were sought on its k-mesh, at points where the ground state's bands lie at or near their edges, and where its own levels pointed to a narrower gap. So a place that symmetry doesn't fix is usually taken from those bands, and is only rough.", "HSE06 can open a false gap in a magnetic chalcogenide, pnictide or intermetallic compound of V, Cr, Fe, Co or Ni that is really a metal, or make a real gap far too wide: in one of our tests three times the measured one.", "Coordinates of k are in the reciprocal axes of the conventional cell.", "The remaining notes are on the crystal's structure and ground state.", "r²SCAN can give a metal moments that are too large, or that the real one lacks, and can choose the wrong order."], "caution": "The crystal's structure or ground state is in some doubt; see the notes after the results.", "structure": {"cell": {"a": 7.312, "b": 7.364, "c": 10.353}, "sites": [["Ga", "2a", 0, 0, 0], ["Cr", "4d", 0, 0.2342, 0.3755], ["V", "4c", 0.2161, 0, 0.6052], ["Se", "4c", 0.2426, 0, 0.3696], ["Se", "4c", 0.2663, 0, 0.861], ["Se", "4d", 0, 0.2511, 0.6186], ["Se", "4d", 0, 0.275, 0.1296]], "relaxed_in": "r²SCAN", "starting_structure": "a calculated one from the Materials Project"}, "values": {"band_gap_eV": 0.25, "gap_type": "indirect, but nearly direct", "valence_top_at": "Γ", "conduction_bottom_at": "near k = (0, 0.28, 0.03)", "least_direct_gap_eV": 0.27, "least_direct_gap_at": "near k = (0, 0.25, 0)"}, "ground_state": {"method": "r²SCAN", "program": "dft", "energy_above_hull_meV_per_atom": 9, "band_gap_eV": 0.0, "magnetic_order": "ferromagnetic"}, "notes_on_the_results": {"notes": ["At their nearest, the two edges' k-points lie 0.24 Å⁻¹ apart.", "Both edges belong to the majority spin.", "The remaining notes are on the crystal's structure and ground state.", "The ground state's bands, in r²SCAN, touch or overlap only slightly, and that functional can close a real gap."]}, "run_times": {"this_property": ["HSE06 single point with band energies, 4 runs (13 atoms, 4×4×4 k-mesh, spin-polarised): from 3.2 min (bands at 7 k-points) to 3.6 min (bands at 6 k-points) on 16 vCPUs (AMD EPYC), summing to 14 min.", "HSE06 single point with band energies (13 atoms, 4×4×4 k-mesh, bands at 2 k-points, spin-polarised): 1.7 min on 32 vCPUs (AMD EPYC).", "PBEsol+U single point, 8 runs (13 atoms, 2×2×2 k-mesh, spin-polarised): 10 to 14 s each on 4 vCPUs (AMD EPYC), summing to 94 s.", "PBEsol+U search for the lowest filling of the orbitals (13 atoms, 2×2×2 k-mesh, spin-polarised, light settings): 99 s on 4 vCPUs (AMD EPYC).", "Together these used 4.7 vCPU-hours."]}}